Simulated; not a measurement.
{"formula": "Ba2Pb3O8", "space_group": "C2/m", "property": "relaxed structure and formation energy", "method": {"name": "r²SCAN", "program": "dft", "known_error": "On oxides and halides in our tests, it missed measured formation enthalpies by 0.07 eV per atom and volumes by 1% on average. Its competing phases and elements may have used any of our builds. Put on one zero, their energies agreed within 0.13 meV per atom in nine of ten, but about one magnetic run in fifty ended in another state."}, "notes": ["A learned potential took the relaxation's first steps, and DFT finished it. No distortion of lower symmetry was looked for, except any that an order of spins or orbitals brings, so the crystal may be unstable against one.", "The values with spin–orbit coupling rest on a further run, with no atom moved. All the others leave it out. In our tests on four compounds of Pb, formation energies lay 0.12 eV per atom below measured enthalpies on average without the coupling, and 0.03 below with it.", "The hull is built from a list of measured and predicted phases of these elements, in the same method. Most of those were relaxed by a learned potential and then loosely by DFT, which in a few left the potential's cell as it was.", "Without spin–orbit coupling, which lowers free atoms of Tl, Pb, Bi and Po, the cohesive energy is too high.", "A label such as Pb1 counts that element's sites, in the structure's order.", "The formation energy is relative to bcc Ba, fcc Pb and O₂ molecules.", "Our list of phases has no other structure of this formula, so none was compared.", "The gap in r²SCAN is typically 20 to 30% too narrow, by our tests."], "values": {"formation_energy_eV_per_atom": -1.693, "energy_above_hull_meV_per_atom": 2, "cohesive_energy_eV_per_atom": 4.4, "band_gap_eV": 1.56, "gap_is_direct": false, "least_direct_gap_eV": 1.93, "density_g_per_cm3": 7.37, "volume_Å3_per_atom": 17.76, "magnetic_order": "none", "formation_energy_with_spin_orbit_eV_per_atom": -1.637, "band_gap_with_spin_orbit_eV": 1.58, "least_direct_gap_with_spin_orbit_eV": 1.92, "dimensions_of_bonding": 3, "is_polar": false, "nearest_neighbours_Å": {"Pb–O": 2.16, "Ba–O": 2.6}, "neighbours": {"Ba": "6 O at 2.60 to 2.86 Å [distorted BaO₆ trigonal prism; 1 more O at 3.68 Å]", "Pb1": "6 O (4 at 2.18 and 2 at 2.22 Å) [PbO₆ octahedron, angles 82 to 98°]", "Pb2": "6 O (2 at 2.16, 2 at 2.17 and 2 at 2.31 Å) [PbO₆ octahedron, angles 80 to 101°]", "O1": "3 Pb (1 at 2.22 and 2 at 2.31 Å) and 1 Ba at 2.73 Å", "O2": "2 Pb at 2.17 Å (98° apart) and 1 Ba at 2.61 Å", "O3": "2 Pb at 2.16 and 2.18 Å (101° apart) and 2 Ba at 2.60 and 2.86 Å"}, "shortest_distances_of_other_pairs_Å": {"Pb–Pb": 3.27, "Ba–Pb": 3.85}, "lowest_mixture_of_other_formulas": [{"formula": "BaPbO3", "space_group": "Imma", "share_of_atoms": 0.769, "formation_energy_eV_per_atom": -1.915, "structure_is_from": "the Materials Project"}, {"formula": "PbO2", "space_group": "P4_2/mnm", "share_of_atoms": 0.231, "formation_energy_eV_per_atom": -0.964, "structure_is_from": "the Materials Project"}], "energy_above_that_mixture_meV_per_atom": 2}, "structure": {"cell": {"a": 12.706, "b": 6.807, "c": 5.705, "beta": 110.6}, "sites": [["Ba", "4i", 0.2824, 0, 0.8349], ["Pb", "2a", 0, 0, 0], ["Pb", "4h", 0, 0.2601, 0.5], ["O", "4i", 0.0961, 0, 0.408], ["O", "4i", 0.3917, 0, 0.5236], ["O", "8j", 0.1002, 0.2168, 0.8908]], "relaxed_in": "r²SCAN", "before_relaxation": {"source": "a calculated one from the Alexandria database", "space_group": "C2/m", "cell": {"a": 12.859, "b": 6.89, "c": 5.794, "beta": 110.63}, "sites": [["Ba", "4i", 0.2825, 0, 0.8345], ["Pb", "2a", 0, 0, 0], ["Pb", "4h", 0, 0.26, 0.5], ["O", "4i", 0.0965, 0, 0.4079], ["O", "4i", 0.3914, 0, 0.5246], ["O", "8j", 0.1014, 0.2163, 0.8916]]}}, "notes_on_the_results": {"notes": ["Through its 6 O, Ba shares edges with 2 Ba and 3 Pb, and corners with 7 Pb. Through its 6 O, Pb1 shares edges with 2 Ba and 4 Pb, and corners with 6 Ba. Through its 6 O, Pb2 shares edges with 2 Ba and 4 Pb, and corners with 4 Ba.", "The relaxed crystal is itself among the listed phases, one from Alexandria.", "No moments survive from a start with parallel spins.", "The band gap is indirect, from a point near k = (0, 0.52, 0) to Γ. The least direct gap lies at Γ. Here k is in the reciprocal axes of the conventional cell."]}, "run_times": {"relaxation_and_ground_state": ["The learned potential PET-MAD, first guess at the structure, which DFT may not use (13 atoms): 10 s on 4 vCPUs (AMD EPYC).", "r²SCAN single point, 3 runs (13 atoms): from 6 s (30 k-points) to 21 s (189 k-points) on 4 vCPUs (Intel Xeon 6975P-C), summing to 38 s.", "r²SCAN relaxation (13 atoms, 48 k-points, 5 steps): 23 s on 4 vCPUs (Intel Xeon Platinum 8488C).", "r²SCAN single point with band energies, 2 runs (13 atoms, 48 k-points): 8 s (bands at 31 k-points) and 24 s (bands at 91 k-points) on 4 vCPUs.", "r²SCAN+SOC single point with band energies (13 atoms, 30 k-points, bands at 12 k-points): 27 s on 4 vCPUs (Intel Xeon 6975P-C).", "Together these used 8.7 vCPU-minutes."]}}